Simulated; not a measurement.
{"formula": "NaInNpBr6", "space_group": "P-31c", "property": "refractive index and optical absorption", "method": {"name": "r²SCAN+rVV10 by independent particles, moved to HSE06's gap, without excitons, local fields, phonons or spin–orbit coupling", "program": "dft", "known_error": "We have no test on magnets, and in our tests on 54 other crystals with direct gaps over 1.2 eV, it missed the refractive index measured below the gap by 3% on average."}, "notes": ["In a magnet one shift for all transitions is crude, and those within an ion's own shell, which colour many such crystals, are missing. With Np, spin–orbit coupling could lower the edge by anything from almost nothing to about 1.2 eV, and no value from this spectrum is corrected for that. If p, d or f levels of Np form a band edge, spin–orbit coupling mixes them, which can brighten a weak or forbidden transition, though not one that parity forbids. r²SCAN+rVV10 misplaces the f levels of Np, so the transitions from or to them are unreliable.", "Spin–orbit coupling, which is left out, splits a partly filled f shell, and may change the gap and this spectrum markedly.", "The onsets share the error of HSE06's gap. We have no test on such magnets, and in our tests on four magnetic dioxides of actinides HSE06 missed the measured gap by 0.3 eV on average.", "The remaining notes are on the crystal's structure and ground state.", "A partly filled 5f shell has several states in r²SCAN, and a calculation can end in one that is up to 0.1 eV per atom above the lowest, with another gap and another ranking of the magnetic orders.", "The ground state's moments on neptunium are the spins alone, without the orbital moments that spin–orbit coupling brings. The real moments on neptunium, and their order, may be quite different, or they may vanish.", "r²SCAN puts the filled 5f levels of neptunium too high and the empty ones too low, so the real gap may be much wider than r²SCAN's, as it was by 1.5 to 2 eV in our tests of three dioxides.", "r²SCAN+rVV10 can choose the wrong magnetic order, or give one to a crystal that really has none."], "caution": "Some of these results are doubtful; see the notes after them.", "values": {"refractive_index_at_long_wavelengths": 2.08, "electronic_permittivity": 4.32, "refractive_index_at_589_nm": 1.62, "refractive_index_at_589_nm_by_polarisation": {"across c": 1.7, "along c": 1.44}, "birefringence_at_long_wavelengths": 0.017, "birefringence_at_589_nm": 0.262, "abbe_number": null, "onset_of_direct_absorption_at_1_per_μm_eV": 1.66, "onset_above_band_gap_eV": 0.22, "onset_of_direct_absorption_at_10_per_μm_eV": 1.76, "direct_absorption_at_589_nm_per_μm": 1.3, "efficiency_of_an_ideal_solar_cell_0.5_μm_thick_by_direct_absorption_percent": 19.8}, "structure": {"cell": {"a": 7.363, "c": 13.378}, "sites": [["Na", "2c", "1/3", "2/3", 0.25], ["In", "2b", 0, 0, 0], ["Np", "2d", "2/3", "1/3", 0.25], ["Br", "12i", 0.0162, 0.3703, 0.63]], "relaxed_in": "r²SCAN+rVV10", "starting_structure": "a calculated one from the Alexandria database"}, "ground_state": {"method": "r²SCAN+rVV10", "program": "dft", "energy_above_hull_meV_per_atom": 107, "magnetic_order": "ferromagnetic", "kind_of_order_is_decided_in_this_method": false}, "notes_on_the_results": {"notes": ["Every transition is moved up by 0.68 eV, which makes the least direct gap 1.64 eV, as in HSE06. The band gap in HSE06 is 1.43 eV, and without a phonon or the flip of a spin nothing is absorbed between the two.", "The transition across r²SCAN+rVV10's least direct gap, at Γ, is weak: its Kane energy 2|p|²/m is 0.06 eV, as a mean over polarisations (0.09 across c and 0.00 along c). That is summed over the 4 transitions within about 0.03 eV of the lowest. The first transition at that point whose mean Kane energy is 1 eV or more lies 2.53 eV higher.", "The polarisations' onsets lie close together: their spread, from where one reaches 1 per μm to where all do, is 0.01 eV.", "Up to 9 eV, the mean ε₂, smoothed by 0.1 eV, has 5 peaks, of which the lowest in energy and the most prominent are 3.8 at 1.8 eV, 1.0 at 2.9 eV, 4.3 at 5.2 eV and 4.0 at 6.5 eV.", "Light of 589 nm lies above the direct gap, so the index there is the real part of a complex one, which we haven't tested and which can change fast with the wavelength. The mean index rises by 0.1400 from 656 to 486 nm, for an Abbe number of 4.5, which doesn't count, since the crystal absorbs at or near those wavelengths.", "Sunlight (AM1.5G) offers 31.6 mA/cm² above the band gap of 1.43 eV, of which a film 500 nm thick on a mirror, with no reflection at its front, absorbs 19.2 by direct transitions. With only the radiative loss of a perfect absorber with that gap, a film's efficiency would be 19.8%.", "The remaining notes are on the crystal's structure and ground state.", "The magnetic order is undecided, since the lowest states are too close to rank with confidence.", "The gap depends on the order: in r²SCAN+rVV10 and on the same k-points, another state, with opposed spins and no net moment, has a gap that is 0.11 eV wider."]}, "run_times": {"this_property": ["HSE06 single point with band energies (18 atoms, 18 k-points, bands at 4 k-points, spin-polarised): 6.8 min on 16 vCPUs (Intel Xeon).", "HSE06 single point with band energies (18 atoms, 18 k-points, bands at 4 k-points, spin-polarised): 7.8 min on 32 vCPUs (Intel Xeon).", "PBEsol+U single point, 2 runs (18 atoms, 2×2×2 k-mesh, spin-polarised): 31 s to 3.9 min each on 4 vCPUs (Intel Xeon).", "PBEsol+U search for the lowest filling of the orbitals (18 atoms, 2×2×2 k-mesh, spin-polarised, light settings): 2.5 min on 4 vCPUs (Intel Xeon).", "r²SCAN+rVV10 single point with independent-particle optics, 2 runs (18 atoms, 108 k-points, spin-polarised): 58 s (1 k-point for the optics, 55 empty bands) and 19 min (131 empty bands, k·p interpolation between the k-points) on 16 vCPUs (Intel Xeon).", "Together these used 12 vCPU-hours."]}}